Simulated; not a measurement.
{"formula": "CaGe2NbO7", "space_group": "C2", "property": "phonon spectrum", "method": {"name": "harmonic phonons by finite displacements in r²SCAN", "program": "The DFT code for the forces and phonopy 4.13 for the dynamical matrices, with our own scripts for the force constants, their interpolation and the sums", "known_error": "In our tests of r²SCAN on magnetic insulators, mostly with a U, the highest optical frequency at Γ, without any longitudinal shift, was typically 1% from the measured one and at worst 35% (17 crystals), and the entropy, which lacks the spins' part, up to 22% too low (4). Those tests had phonopy's usual interpolation, and not this one, which hasn't been tested against measurement. It's least sure for the softest sound waves, which it can make too stiff or too soft, and so for the displacements, above all in layers, chains or molecules."}, "notes": ["The force constants are from frozen waves at 6 distinct wavevectors, on a superlattice that is at least 9 Å across.", "The LO–TO splitting is from Born charges and ε∞ found by perturbation theory with PBEsol+U, on the crystal as relaxed in PBEsol+U, with a U of 3.5 eV on Nb, so the longitudinal modes and the highest frequency are less sure than the rest.", "The optical frequencies at Γ are without the shift of the longitudinal modes.", "On a superlattice under 10 Å across the displacements may be off by 5% or more, since it has few of the long waves on which they rest.", "The sums over the modes are given whether or not the crystal survives to each temperature, and leave out anharmonicity, thermal expansion and the spins' part.", "An instability between the calculated wavevectors could be missed, as could a weak one to a uniform strain.", "The Debye temperature is that of a Debye spectrum with the same mean frequency, and can lie far from the usual one, which rests on the sound waves.", "Wavevectors q are in the reciprocal axes of the conventional cell. After ≡ comes the shortest equivalent one.", "The remaining notes are on the crystal's structure and ground state.", "r²SCAN can choose the wrong magnetic order, or give one to a crystal that really has none."], "caution": "The crystal's structure or ground state is in some doubt; see the notes after the results.", "values": {"has_imaginary_modes": false, "highest_frequency_cm-1": 901, "optical_frequencies_at_gamma_cm-1": [72, 127, 134, 156, 162, 193, 193, 207, 224, 253, 277, 285, 309, 314, 335, 346, 364, 377, 413, 421, 479, 518, 541, 698, 721, 741, 774, 774, 849, 874], "highest_longitudinal_frequency_at_gamma_cm-1": 901, "frequencies_at_zone_boundary_cm-1": {"q = (1/2, 1/2, 1/2)": [48, 84, 94, 116, 134, 143, 158, 174, 187, 207, 218, 238, 243, 259, 282, 295, 316, 329, 361, 372, 398, 431, 455, 458, 523, 535, 693, 737, 750, 773, 811, 860, 886], "q = (1/2, 1/2, 0)": [52, 64, 105, 120, 122, 140, 147, 170, 184, 218, 238, 242, 247, 264, 290, 310, 333, 339, 341, 349, 370, 412, 447, 480, 526, 578, 708, 726, 769, 778, 807, 855, 894], "q = (1, 0, 0) ≡ (0, 1, 0)": [57, 92, 129, 139, 141, 153, 163, 171, 176, 214, 226, 238, 257, 278, 283, 290, 312, 320, 329, 377, 391, 418, 426, 497, 508, 574, 680, 750, 767, 777, 817, 859, 885], "q = (1, 0, 1/2) ≡ (0, 1, 1/2)": [77, 98, 100, 112, 116, 143, 144, 156, 177, 184, 191, 241, 245, 251, 284, 298, 310, 321, 353, 394, 410, 439, 442, 479, 508, 539, 695, 735, 748, 773, 817, 833, 890], "q = (0, 0, 1/2)": [95, 99, 113, 128, 131, 136, 147, 195, 201, 212, 232, 240, 245, 251, 254, 282, 338, 343, 351, 366, 398, 424, 425, 472, 518, 540, 718, 728, 772, 776, 810, 856, 886]}, "dispersion_cm-1": {"(ζ, 0, 0)": {"ζ = 0": [0, 0, 0, 74, 131, 134, 157, 162, 193, 196, 207, 232, 253, 285, 300, 309, 328, 335, 362, 377, 382, 421, 428, 479, 541, 573, 705, 721, 774, 774, 819, 849, 900], "ζ = 1/2*": [73, 84, 103, 117, 125, 141, 146, 167, 180, 202, 209, 234, 269, 280, 306, 314, 322, 338, 343, 353, 375, 418, 451, 461, 527, 581, 700, 731, 767, 780, 810, 851, 897], "ζ = 1": [57, 92, 129, 139, 141, 153, 163, 171, 176, 214, 226, 238, 257, 278, 283, 290, 312, 320, 329, 377, 391, 418, 426, 497, 508, 574, 680, 750, 767, 777, 817, 859, 885]}, "(0, ζ, 0)": {"ζ = 0": [0, 0, 0, 72, 127, 134, 156, 167, 193, 200, 207, 224, 253, 277, 294, 310, 314, 346, 346, 364, 388, 413, 432, 518, 530, 542, 698, 741, 770, 774, 826, 863, 874], "ζ = 1/2*": [38, 66, 98, 99, 136, 147, 157, 167, 192, 214, 224, 228, 240, 284, 286, 298, 308, 333, 342, 369, 390, 416, 430, 509, 518, 560, 690, 746, 769, 775, 821, 860, 880], "ζ = 1": [57, 92, 129, 139, 141, 153, 163, 171, 176, 214, 226, 238, 257, 278, 283, 290, 312, 320, 329, 377, 391, 418, 426, 497, 508, 574, 680, 750, 767, 777, 817, 859, 885]}, "(0, 0, ζ)": {"ζ = 0": [0, 0, 0, 79, 129, 134, 157, 162, 193, 195, 213, 253, 258, 285, 309, 313, 327, 335, 359, 364, 377, 414, 421, 479, 520, 541, 720, 721, 773, 774, 849, 856, 874], "ζ = 1/4*": [55, 69, 92, 107, 128, 134, 155, 172, 193, 205, 215, 250, 256, 260, 282, 316, 330, 337, 354, 361, 393, 417, 424, 476, 518, 541, 717, 727, 773, 774, 824, 859, 882], "ζ = 1/2": [95, 99, 113, 128, 131, 136, 147, 195, 201, 212, 232, 240, 245, 251, 254, 282, 338, 343, 351, 366, 398, 424, 425, 472, 518, 540, 718, 728, 772, 776, 810, 856, 886]}}, "density_of_states": {"bin_width_cm-1": 50, "percent_of_modes": [1, 7, 11, 10, 9, 10, 9, 7, 6, 3, 5, 2, 0, 2, 5, 6, 4, 5, 0]}, "mean_frequency_cm-1": 382, "mean_frequency_by_element_cm-1": {"Ca": 207, "Ge": 299, "Nb": 234, "O": 452}, "debye_temperature_of_the_mean_frequency_K": 733, "widest_gap_cm-1": 98, "branch_groups": [{"branches": 26, "range_cm-1": [0, 582], "kinetic_energy_percent": {"O": 57, "Ge": 21, "Ca": 11, "Nb": 11}}, {"branches": 4, "range_cm-1": [680, 781], "kinetic_energy_percent": {"O": 88, "Ge": 12}}, {"branches": 2, "range_cm-1": [807, 863], "kinetic_energy_percent": {"O": 91}}, {"branches": 1, "range_cm-1": [874, 901], "kinetic_energy_percent": {"O": 95}}], "zero_point_energy_meV_per_atom": 71.0, "vibrational_free_energy_meV_per_atom": {"50 K": 71, "100 K": 69, "200 K": 60, "298 K": 43, "600 K": -42, "1000 K": -210}, "vibrational_entropy_J_per_K_mol_atoms": {"50 K": 1.3, "100 K": 5.0, "200 K": 12.8, "298 K": 19.5, "600 K": 34.1, "1000 K": 46.1}, "isochoric_heat_capacity_J_per_K_mol_atoms": {"50 K": 3.0, "100 K": 8.0, "200 K": 14.8, "298 K": 18.5, "600 K": 22.8, "1000 K": 24.1}, "isochoric_specific_heat_at_298_K_J_per_g_K": 0.521, "mean_on_site_force_constant_N_per_m": {"Ca": 131, "Ge": 568, "Nb": 392, "O": 252}, "rms_displacement_along_one_axis_at_298_K_Å": {"Ca": 0.111, "Ge": 0.071, "Nb": 0.066, "O": 0.101}, "rms_displacement_along_one_axis_at_0_K_Å": {"Ca": 0.054, "Ge": 0.036, "Nb": 0.033, "O": 0.06}, "rms_displacement_by_axis_at_298_K_Å": {"Ca": {"a": 0.106, "b": 0.083, "c": 0.146}, "Ge": {"a": 0.069, "b": 0.073, "c": 0.071}, "Nb": {"a": 0.066, "b": 0.065, "c": 0.068}, "O": {"a": 0.097, "b": 0.094, "c": 0.111}}}, "structure": {"cell": {"a": 6.924, "b": 8.741, "c": 4.84, "beta": 100.25}, "sites": [["Ca", "2a", 0, 0, 0], ["Ge", "4c", 0.2214, 0.2833, 0.4213], ["Nb", "2a", 0, 0.6082, 0], ["O", "2b", 0, 0.2068, 0.5], ["O", "4c", 0.1113, 0.7926, 0.2665], ["O", "4c", 0.1919, 0.4535, 0.2333], ["O", "4c", 0.2234, 0.6332, 0.7972]], "relaxed_in": "r²SCAN", "starting_structure": "a calculated one from the Alexandria database"}, "ground_state": {"method": "r²SCAN", "program": "dft", "energy_above_hull_meV_per_atom": 105, "magnetic_order": "ferromagnetic"}, "notes_on_the_results": {"notes": ["For the interpolation, each force constant, apart from the dipoles' part, which is summed by Ewald's method, is shared among its pair's periodic images, with weights that fall as the seventh power of their distance, and the shares are then adjusted to meet Born and Huang's conditions of rotational invariance and zero stress. That leaves the modes at the superlattice's own wavevectors as they were calculated.", "The zone's boundary is listed only where a wave doubles the cell. The softest mode there has 62% of its kinetic energy on O, 17% on Ge and 15% on Nb. O moves furthest.", "The forces are those of its calculated ferromagnetic order at 0 K.", "The dispersion's lines are in the reciprocal axes of the conventional cell, and run from Γ up to the wave that doubles the primitive cell. A point with * is interpolated, which is least sure for the lowest branches, and can make a real mode imaginary, or an imaginary one real. At ζ = 0 the longitudinal modes have their shift for that direction. On a superlattice under 10 Å across, a low mode with * can be off by half or more, as one was in our test of HfVGe.", "The remaining notes are on the crystal's structure and ground state.", "Without a U, the gap in r²SCAN of a compound with moments on an open d shell can be several times too narrow."]}, "run_times": {"this_property": ["r²SCAN single point, 155 runs (spin-polarised): from 16 s (11 atoms, 384 k-points) to 3.0 min (22 atoms, 192 k-points) on 16 vCPUs, summing to 2.6 h.", "PBEsol+U single point, 5 runs (11 atoms, spin-polarised): from 13 s (36 k-points, light settings) to 56 s (288 k-points) on 4 vCPUs (Intel Xeon), summing to 2.0 min.", "PBEsol+U search for the lowest filling of the orbitals, 2 runs (11 atoms, 3×3×3 k-mesh, spin-polarised, light settings): 16 to 55 s each on 4 vCPUs (Intel Xeon).", "PBEsol+U relaxation (11 atoms, 75 k-points, spin-polarised, 6 steps): 15 s on 16 vCPUs (Intel Xeon).", "PBEsol+U single point with band energies, 2 runs (11 atoms, 288 k-points, spin-polarised): 14 s (bands at 15 k-points) and 26 s (bands at 132 k-points) on 16 vCPUs (Intel Xeon).", "PBEsol+U DFPT permittivity and Born charges with their ground state (11 atoms, 120 k-points, further k-points of its own for the field's response, spin-polarised): 42 s on 16 vCPUs (Intel Xeon).", "phonopy, phonon spectrum and thermal properties from given force constants (11 atoms): 4 s on 4 vCPUs (AMD EPYC).", "phonopy, phonon spectrum and thermal properties from given force constants (11 atoms): 23 s on 1 vCPU (Intel Xeon).", "phonopy, phonon density of states from given force constants (11 atoms): 8 s on 1 vCPU (Intel Xeon).", "phonopy, phonon dispersion from given force constants (11 atoms): 1 s on 1 vCPU (Intel Xeon).", "Together these used 43 vCPU-hours."]}}